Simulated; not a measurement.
{"formula": "Co2NiSi2", "space_group": "P4/mbm", "property": "band gap", "method": {"name": "HSE06, without phonons or spin–orbit coupling", "program": "dft", "known_error": "In our tests HSE06 closed several narrow gaps, of up to 0.3 eV, and an optical one of 0.75 eV. A zero can also be false where the real crystal has a lower symmetry."}, "notes": ["The remaining notes are on the crystal's structure and ground state.", "r²SCAN puts the magnetic metals Cr, Fe and Co too low in energy beside many of their compounds, so one that has been made can seem unstable, most of all where that element is among its competing phases."], "caution": "The crystal's structure or ground state is in some doubt; see the notes after the results.", "values": {"band_gap_eV": 0.0}, "structure": {"cell": {"a": 6.46, "c": 2.583}, "sites": [["Co", "4g", 0.1445, 0.6445, 0], ["Ni", "2b", 0, 0, 0.5], ["Si", "4h", 0.3479, 0.8479, 0.5]], "relaxed_in": "r²SCAN", "starting_structure": "a calculated one from the Alexandria database"}, "ground_state": {"method": "r²SCAN", "program": "dft", "energy_above_hull_meV_per_atom": 108, "band_gap_eV": 0.0, "magnetic_order": "antiferromagnetic", "kind_of_order_is_decided_in_this_method": false}, "notes_on_the_results": {"notes": ["The remaining notes are on the crystal's structure and ground state.", "The magnetic order is undecided, since the lowest states are too close to rank with confidence. DFT often gives a metal weak moments that the real one lacks, so this one's may not be real."]}, "run_times": {"this_property": ["HSE06 single point with band energies (20 atoms, 99 k-points, bands at 11 k-points, spin-polarised): 59 min on 16 vCPUs (Intel Xeon)."]}}